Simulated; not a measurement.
{"formula": "CaBi2", "space_group": "I4_1/amd", "property": "electric field gradients and quadrupole couplings", "method": {"name": "r²SCAN+rVV10", "program": "dft", "known_error": "In our tests on 74 crystals, 83 quadrupole couplings of various elements lay typically 10% from the measured ones, and within 25% four times in five, though small ones can be far off."}, "notes": ["The gradients are for atoms at rest. Vzz is the tensor's principal value of largest size. A coupling is the size of eQVzz/h, for the isotope's tabulated quadrupole moment Q (Stone, IAEA, INDC(NDS)-0833, 2021, and for Bi arXiv:2503.19488). A site's number counts its element's sites in the structure's order. The gradients are calculated with harder PAW data than usual, which can change the gradients at elements other than Bi by about a tenth.", "Spin–orbit coupling is left out, which can move the gradients at and beside Bi. In our tests it moved some heavy elements' by next to nothing, and Bi's in Bi₂Se₃ by over half."], "caution": "Some of these results are doubtful; see the notes after them.", "values": {"sites": {"Ca": {"Vzz_1e21_V_per_m2": -0.41, "asymmetry": 0.85, "isotope": "43Ca", "quadrupole_coupling_size_MHz": 0.404, "highest_NQR_line_MHz": 0.08}, "Bi1": {"Vzz_1e21_V_per_m2": -64.9, "asymmetry": 0.57, "Vzz_axis": "along c", "isotope": "209Bi", "quadrupole_coupling_size_MHz": 663, "highest_NQR_line_MHz": 107}, "Bi2": {"Vzz_1e21_V_per_m2": -80.6, "asymmetry": 0.45, "Vzz_axis": "at right angles to c", "isotope": "209Bi", "quadrupole_coupling_size_MHz": 823, "highest_NQR_line_MHz": 135}}}, "structure": {"origin_choice": 2, "cell": {"a": 4.62, "c": 34.359}, "sites": [["Ca", "8e", 0, 0.25, 0.3], ["Bi", "8e", 0, 0.25, 0.121], ["Bi", "8e", 0, 0.25, 0.7818]], "relaxed_in": "r²SCAN+rVV10", "starting_structure": "a guess, made by putting other elements into another crystal's structure, and relaxing or resizing it with learned potentials"}, "ground_state": {"method": "r²SCAN+rVV10", "program": "dft", "energy_above_hull_meV_per_atom": 12, "magnetic_order": "none"}, "notes_on_the_results": {"notes": ["By Löwdin's projections, Bi1's p orbital along the axis of Vzz holds 1.36 electrons, and the two across it 1.01 each on average; Bi2's p orbital along the axis of Vzz holds 1.44 electrons, and the two across it 1.03 each on average. These counts move charge from anions to cations, so they compare only between sites with like neighbours, and to about 0.03 electron. In our tests such counts followed large changes of a gradient, but not always those of about 10%.", "At Ca, a coarser mesh of k-points may change the gradient by up to a quarter, or by 0.04 × 10²¹ V/m² where it is small.", "Where the asymmetry is near 1, Vzz's sign and axis say little.", "The remaining notes are on the crystal's structure and ground state.", "The crystal lies 12 meV per atom above another structure of this formula, a measured one (COD 7226121) in space group Cmcm."]}, "run_times": {"this_property": ["r²SCAN+rVV10 single point with electric field gradients, 2 runs (12 atoms, 800 eV cutoff): 28 s (256 k-points) and 33 s (512 k-points) on 16 vCPUs (AMD EPYC).", "r²SCAN+rVV10 single point (12 atoms, 256 k-points): 14 s on 16 vCPUs (AMD EPYC).", "Together these used 20 vCPU-minutes."]}}